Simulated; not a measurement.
{"formula": "Na2Sr7Al6F34", "space_group": "C2/m", "property": "phonon spectrum", "method": {"name": "harmonic phonons by finite displacements in r²SCAN", "program": "Our DFT code for the forces and phonopy 4.13 for the interpolation, with our own scripts for the force constants and sums", "known_error": "In our tests of r²SCAN, 11 of 136 crystals with a measured structure had an imaginary mode, and in 7 crystals whose lowest mode was at 20i to 73i cm⁻¹, VASP's lay within 9 cm⁻¹ of it."}, "notes": ["The force constants are from frozen waves at 6 distinct wavevectors, on a superlattice that is at least 14 Å across.", "The LO–TO splitting is from Born charges and ε∞ found by perturbation theory in our DFT code with r²SCAN.", "The optical frequencies at Γ are without the shift of the longitudinal modes.", "The zone's boundary is listed only where a wave doubles the cell.", "The dispersion's lines are in the reciprocal axes of the conventional cell, and run from Γ up to the wave that doubles the primitive cell. A point with * is interpolated, which is least sure for the lowest branches, and can make a real mode imaginary. At ζ = 0 the longitudinal modes have their shift for that direction. Only the lowest and the highest modes are listed, and … stands for the rest.", "A negative frequency is an imaginary one.", "Wavevectors q are in the reciprocal axes of the conventional cell.", "The remaining notes are on the crystal's structure and ground state.", "The gap of a halide in r²SCAN is typically 25 to 35% too narrow, by our tests."], "caution": "Some of these results are doubtful; see the notes after them.", "structure": {"cell": {"a": 16.051, "b": 10.803, "c": 7.238, "beta": 101.16}, "sites": [["Na", "2a", 0, 0, 0], ["Na", "2c", 0, 0, 0.5], ["Sr", "2b", 0, 0.5, 0], ["Sr", "4i", 0.2387, 0, 0.8744], ["Sr", "8j", 0.1452, 0.1993, 0.302], ["Al", "4i", 0.3304, 0, 0.4552], ["Al", "8j", 0.1102, 0.2572, 0.7994], ["F", "4i", 0.0767, 0, 0.2807], ["F", "4i", 0.254, 0, 0.2346], ["F", "4i", 0.3966, 0, 0.6847], ["F", "8j", 0, 0.2804, 0.797], ["F", "8j", 0.0944, 0.1486, 0.6092], ["F", "8j", 0.1062, 0.3826, 0.6278], ["F", "8j", 0.1157, 0.1297, 0.9647], ["F", "8j", 0.1311, 0.3678, 0.9954], ["F", "8j", 0.2221, 0.2404, 0.8122], ["F", "8j", 0.2326, 0.383, 0.4583]], "relaxed_in": "r²SCAN", "starting_structure": "a measured one from the Crystallography Open Database"}, "values": {"has_imaginary_modes": true, "most_imaginary_frequency_cm-1": -24, "most_imaginary_at": "q = (0, 0, 1/2)", "highest_frequency_cm-1": 715, "optical_frequencies_at_gamma_cm-1": [22, 41, 66, 66, 68, 78, 79, 79, 80, 89, 92, 93, 95, 103, 103, 110, 110, 111, 114, 116, 116, 118, 120, 125, 126, 127, 137, 145, 147, 148, 150, 152, 156, 158, 158, 159, 166, 168, 169, 170, 172, 176, 177, 178, 183, 185, 188, 191, 191, 193, 203, 209, 209, 214, 215, 217, 219, 225, 226, 229, 232, 234, 235, 240, 241, 243, 247, 248, 257, 259, 268, 273, 275, 284, 298, 298, 300, 306, 311, 311, 316, 328, 330, 337, 338, 343, 345, 349, 350, 352, 354, 358, 359, 366, 368, 370, 384, 384, 385, 388, 389, 395, 398, 406, 408, 411, 412, 413, 413, 419, 420, 421, 424, 426, 434, 435, 451, 453, 459, 461, 519, 526, 539, 545, 556, 556, 566, 570, 588, 589, 592, 600, 601, 621, 626, 632, 632, 633, 634, 651, 653, 655, 669, 674], "highest_longitudinal_frequency_at_gamma_cm-1": 715, "frequencies_at_zone_boundary_cm-1": {"q = (0, 0, 1/2)": [-24, 48, 51, 56, 64, 70, 72, 81, 81, 82, 84, 89, 90, 94, 94, 100, 101, 102, 105, 114, 114, 114, 118, 121, 127, 129, 129, 130, 135, 140, 140, 145, 147, 147, 151, 156, 157, 158, 158, 162, 163, 168, 168, 168, 177, 180, 185, 185, 187, 190, 191, 194, 197, 202, 209, 211, 214, 214, 218, 219, 223, 227, 227, 229, 231, 231, 239, 240, 247, 250, 254, 262, 267, 269, 272, 282, 287, 294, 296, 300, 302, 314, 315, 319, 328, 336, 336, 338, 342, 345, 349, 353, 354, 355, 359, 362, 365, 366, 367, 379, 380, 388, 390, 392, 399, 401, 403, 405, 407, 412, 414, 416, 419, 420, 420, 427, 433, 436, 442, 450, 453, 460, 462, 518, 531, 538, 543, 556, 566, 567, 572, 580, 590, 591, 598, 620, 625, 633, 636, 638, 639, 646, 650, 651, 669, 671, 686], "q = (1, 0, 0)": [-7, 35, 52, 52, 61, 62, 73, 74, 77, 78, 81, 86, 87, 89, 94, 98, 99, 100, 103, 103, 108, 115, 116, 122, 122, 126, 130, 130, 132, 135, 135, 137, 141, 144, 146, 147, 150, 158, 160, 162, 168, 169, 172, 177, 180, 181, 184, 187, 189, 189, 193, 194, 199, 204, 208, 209, 213, 213, 218, 221, 223, 227, 227, 230, 234, 235, 244, 246, 251, 251, 257, 258, 262, 267, 272, 282, 286, 296, 296, 299, 306, 308, 313, 314, 331, 334, 334, 336, 342, 345, 348, 353, 356, 357, 358, 359, 360, 371, 372, 382, 383, 384, 391, 393, 399, 404, 411, 411, 414, 414, 417, 418, 419, 419, 422, 424, 428, 434, 434, 445, 448, 454, 465, 518, 527, 539, 553, 556, 560, 566, 570, 582, 596, 596, 598, 604, 626, 627, 628, 636, 639, 642, 649, 664, 666, 689, 693], "q = (1, 0, 1/2)": [18, 43, 62, 69, 69, 71, 75, 77, 80, 83, 87, 88, 91, 91, 91, 93, 94, 96, 108, 109, 113, 114, 115, 122, 126, 129, 133, 134, 137, 137, 145, 147, 148, 150, 150, 152, 160, 162, 162, 163, 166, 166, 167, 169, 174, 175, 179, 179, 179, 193, 194, 196, 201, 203, 206, 209, 210, 216, 219, 222, 222, 224, 228, 229, 234, 239, 241, 241, 245, 247, 253, 261, 264, 265, 269, 279, 292, 294, 297, 305, 307, 309, 315, 318, 324, 332, 334, 342, 344, 347, 348, 352, 356, 358, 359, 361, 361, 362, 372, 380, 385, 386, 389, 390, 395, 400, 408, 409, 409, 414, 415, 419, 419, 426, 427, 428, 432, 434, 440, 447, 448, 454, 454, 515, 531, 538, 547, 555, 565, 570, 572, 587, 590, 592, 599, 603, 624, 626, 634, 636, 638, 640, 652, 652, 658, 684, 710], "q = (1/2, 1/2, 0)": [42, 50, 50, 50, 58, 59, 70, 72, 80, 80, 83, 84, 87, 90, 92, 95, 98, 101, 105, 107, 108, 109, 117, 119, 123, 125, 125, 127, 132, 133, 138, 141, 145, 146, 153, 153, 158, 160, 163, 164, 168, 170, 174, 176, 176, 178, 182, 183, 185, 186, 191, 192, 202, 203, 207, 210, 211, 219, 220, 221, 224, 224, 229, 231, 231, 237, 239, 240, 244, 246, 256, 259, 263, 268, 273, 275, 285, 291, 300, 303, 311, 312, 319, 325, 326, 329, 335, 340, 341, 346, 346, 352, 352, 354, 361, 363, 365, 371, 376, 378, 382, 387, 389, 395, 396, 402, 406, 409, 411, 415, 416, 417, 420, 424, 424, 426, 430, 434, 438, 438, 443, 462, 468, 514, 518, 545, 546, 552, 553, 578, 582, 592, 597, 599, 600, 604, 623, 628, 630, 631, 635, 647, 647, 649, 675, 679, 693], "q = (1/2, 1/2, 1/2)": [45, 47, 67, 70, 70, 72, 77, 77, 79, 80, 85, 87, 89, 94, 96, 98, 102, 103, 106, 111, 114, 115, 118, 120, 123, 124, 128, 132, 133, 138, 140, 145, 146, 148, 149, 155, 158, 159, 160, 161, 162, 168, 171, 172, 174, 177, 181, 182, 185, 186, 189, 195, 195, 204, 209, 210, 211, 214, 217, 222, 223, 227, 228, 231, 232, 236, 240, 241, 245, 250, 252, 259, 262, 270, 273, 281, 286, 290, 290, 309, 310, 316, 317, 326, 327, 334, 336, 337, 342, 343, 346, 351, 354, 357, 359, 361, 364, 370, 371, 378, 384, 385, 385, 395, 397, 402, 404, 405, 406, 411, 417, 419, 421, 423, 425, 428, 429, 432, 436, 444, 448, 461, 464, 514, 517, 544, 545, 554, 556, 580, 583, 584, 590, 595, 602, 614, 624, 626, 638, 640, 642, 642, 644, 656, 658, 675, 693]}, "dispersion_cm-1": {"(ζ, 0, 0)": {"ζ = 0": [0, 0, 0, 22, 41, 66, 66, 68, 78, 79, 79, 86, 89, 92, 93, 95, 103, "…", 653, 655, 669, 674, 708], "ζ = 1/2*": [15, 31, 33, 39, 57, 58, 71, 74, 75, 78, 81, 82, 88, 88, 94, "…", 650, 661, 669, 675, 704], "ζ = 1": [-7, 35, 52, 52, 61, 62, 73, 74, 77, 78, 81, 86, 87, 89, 94, "…", 649, 664, 666, 689, 693]}, "(0, ζ, 0)": {"ζ = 0": [0, 0, 0, 32, 41, 66, 68, 70, 78, 79, 80, 80, 89, 92, 93, 95, 103, "…", 652, 655, 669, 674, 688], "ζ = 1/2*": [40, 47, 54, 55, 58, 68, 71, 71, 74, 78, 82, 84, 85, 87, 89, "…", 648, 649, 676, 684, 685], "ζ = 1": [-7, 35, 52, 52, 61, 62, 73, 74, 77, 78, 81, 86, 87, 89, 94, "…", 649, 664, 666, 689, 693]}, "(0, 0, ζ)": {"ζ = 0": [0, 0, 0, 22, 41, 66, 66, 68, 79, 79, 79, 82, 89, 92, 93, 102, 103, "…", 651, 653, 669, 674, 697], "ζ = 1/4*": [13, 33, 34, 49, 60, 64, 65, 71, 74, 83, 84, 85, 90, 96, 99, "…", 651, 654, 664, 672, 693], "ζ = 1/2": [-24, 48, 51, 56, 64, 70, 72, 81, 81, 81, 84, 89, 90, 94, 95, "…", 650, 651, 669, 671, 686]}}, "density_of_states": {"bin_width_cm-1": 40, "percent_of_modes": [1, 6, 10, 10, 10, 9, 6, 5, 8, 7, 9, 3, 1, 3, 4, 4, 3, 1], "percent_imaginary": "<0.1"}, "mean_frequency_cm-1": null, "zero_point_energy_meV_per_atom": null, "vibrational_entropy_J_per_K_mol_atoms": null, "isochoric_heat_capacity_J_per_K_mol_atoms": null}, "ground_state": {"method": "r²SCAN", "program": "our DFT code", "energy_above_hull_meV_per_atom": 0, "magnetic_order": "none"}, "notes_on_the_results": {"notes": ["There are imaginary modes at 2 of the 6 wavevectors that were calculated. The lowest calculated mode is 24i cm⁻¹ at q = (0, 0, 1/2). It has 92% of its kinetic energy on F. F moves furthest. So the crystal would probably distort at 0 K, unless zero-point motion prevents it. Heat can make such a structure stable, which harmonic phonons can't show.", "The sums over the modes don't count as values, since they need every mode to be real. With every imaginary mode taken as a real one of the same size, the sums over the zone give a mean frequency of 302 cm⁻¹, a zero-point energy of 56.1 meV per atom, and at 298 K an entropy of 23.2 and a heat capacity of 20.4 J/(K·mol of atoms). The lowest gap in the spectrum runs from 468 to 513 cm⁻¹."]}, "run_times": {"this_property": ["Our DFT code, r²SCAN single point, 365 runs: from 24 s (49 atoms, 32 k-points) to 5.7 min (98 atoms, 16 k-points) on 16 vCPUs, summing to 7.2 h.", "Our DFT code, r²SCAN DFPT permittivity and Born charges with their ground state (49 atoms, 18 k-points, further k-points of its own for the field's response): 1.7 min on 16 vCPUs (Intel Xeon).", "phonopy, phonon spectrum and thermal properties from given force constants (49 atoms): 70 s on 4 vCPUs (Intel Xeon).", "phonopy, phonon density of states from given force constants (49 atoms): 20 s on 4 vCPUs (Intel Xeon).", "phonopy, phonon dispersion from given force constants (49 atoms): 5 s on 4 vCPUs (Intel Xeon).", "Together these used 116 vCPU-hours."]}}